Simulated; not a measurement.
{"series": "Core levels of the products of the adsorption of MoF6 on bixbyite In₂O₃(111)", "what_changes": "how the surface is ended", "about": "These values are gathered from the members' own records, and the series may have further members that aren't given here. A pair of members is compared in the methods that have both. The methods disagree on it if two put it in opposite orders, each by more than any stated margin, and it's otherwise too close to tell if one is within that margin. Signs are counted likewise. A percentage is null where the mean size is within the margin. Agreement between methods doesn't show that they're right.", "quantities": [{"quantity": "Mo 3d5/2 binding energy from the clean face's vacuum level, in eV", "methods_and_checks": ["Plane-wave PAW DFT in VASP 6.6.1, as the difference of total energies with and without a core hole, corrected on a surface for the hole's periodic images. Each functional takes the same structure, which r²SCAN+rVV10 in our DFT code relaxed, mostly from a learned potential's proposal. Each element's binding energies are tied to one measured line, so the functionals' agreement on their size shows little, and it's their changes between members that test them. The runs have a frozen core, and on our test molecules r²SCAN's 2p shifts of Al, Si, P and S were on average 6 to 7% larger than all-electron PySCF's, by up to 0.6 eV, and some metals' were off by as large a share or more. A small shift whose initial- and final-state parts nearly cancel can be off by a larger one. A member with unlike atoms of an element gives the sort that its note names. Unless the quantity names an element, that atom can be of another element from one member to the next, as the one that binds comes first. Outside metals each face has its own zero, its vacuum level, so a change of binding energy between faces includes that of their potentials, and spectra wouldn't show it as it stands. Members can differ in their site and coverage, and their own records have the known errors."], "members": [{"member": "bare bixbyite In₂O₃(111)", "note": "3d5/2 of Mo in F5Mo, bonded to 5 F, and to O of the surface; its own record has a doubt; its sort is unchecked against measurements. Its energy was slow to settle, probably as electrons drifted into a level that the hole pulls down, so every functional's value may include some or all of that transfer. Its values, but for PBEsol's, are from a second start, which stops sooner, with less transfer of electrons, and where a transfer is real the first may be the better.", "HSE06": 240.21, "PBEsol": 238.45}, {"member": "fluorinated bixbyite In₂O₃(111), with 3.4 bridging F per nm²", "note": "3d5/2 of Mo in F5Mo, bonded to 5 F, and to O of the surface; its own record has a doubt; its sort is unchecked against measurements. Its energy was slow to settle, probably as electrons drifted into a level that the hole pulls down, so every functional's value may include some or all of that transfer. Its values, but for PBEsol's, are from a second start, which stops sooner, with less transfer of electrons, and where a transfer is real the first may be the better.", "r²SCAN": 239.44, "HSE06": 240.64, "PBEsol": 238.8}, {"member": "hydroxylated bixbyite In₂O₃(111), with 3.4 bridging OH per nm²", "note": "3d5/2 of Mo in F5Mo, bonded to 5 F, and to O of the surface; its own record has a doubt; its sort is unchecked against measurements. Its energy was slow to settle, probably as electrons drifted into a level that the hole pulls down, so every functional's value may include some or all of that transfer.", "r²SCAN": 237.86, "HSE06": 239.1, "PBEsol": 237.39}]}, {"quantity": "shift from free MoF6's Mo bonded to 6 F, in eV", "methods_and_checks": ["Plane-wave PAW DFT in VASP 6.6.1, as the difference of total energies with and without a core hole, corrected on a surface for the hole's periodic images. Each functional takes the same structure, which r²SCAN+rVV10 in our DFT code relaxed, mostly from a learned potential's proposal. Each element's binding energies are tied to one measured line, so the functionals' agreement on their size shows little, and it's their changes between members that test them. The runs have a frozen core, and on our test molecules r²SCAN's 2p shifts of Al, Si, P and S were on average 6 to 7% larger than all-electron PySCF's, by up to 0.6 eV, and some metals' were off by as large a share or more. A small shift whose initial- and final-state parts nearly cancel can be off by a larger one. A member with unlike atoms of an element gives the sort that its note names. Unless the quantity names an element, that atom can be of another element from one member to the next, as the one that binds comes first. Outside metals each face has its own zero, its vacuum level, so a change of binding energy between faces includes that of their potentials, and spectra wouldn't show it as it stands. Members can differ in their site and coverage, and their own records have the known errors."], "members": [{"member": "bare bixbyite In₂O₃(111)", "note": "3d5/2 of Mo in F5Mo, bonded to 5 F, and to O of the surface; counted from free MoF6's Mo bonded to 6 F; its own record has a doubt; its sort is unchecked against measurements. Its energy was slow to settle, probably as electrons drifted into a level that the hole pulls down, so every functional's value may include some or all of that transfer. Its values, but for PBEsol's, are from a second start, which stops sooner, with less transfer of electrons, and where a transfer is real the first may be the better.", "r²SCAN": -4.58, "HSE06": -4.62, "PBEsol": -4.46}, {"member": "fluorinated bixbyite In₂O₃(111), with 3.4 bridging F per nm²", "note": "3d5/2 of Mo in F5Mo, bonded to 5 F, and to O of the surface; counted from free MoF6's Mo bonded to 6 F; its own record has a doubt; its sort is unchecked against measurements. Its energy was slow to settle, probably as electrons drifted into a level that the hole pulls down, so every functional's value may include some or all of that transfer. Its values, but for PBEsol's, are from a second start, which stops sooner, with less transfer of electrons, and where a transfer is real the first may be the better.", "r²SCAN": -4.23, "HSE06": -4.19, "PBEsol": -4.11}, {"member": "hydroxylated bixbyite In₂O₃(111), with 3.4 bridging OH per nm²", "note": "3d5/2 of Mo in F5Mo, bonded to 5 F, and to O of the surface; counted from free MoF6's Mo bonded to 6 F; its own record has a doubt; its sort is unchecked against measurements. Its energy was slow to settle, probably as electrons drifted into a level that the hole pulls down, so every functional's value may include some or all of that transfer.", "r²SCAN": -5.81, "HSE06": -5.73, "PBEsol": -5.52}], "agreement": {"margin": 0.1, "all methods": {"on_each_member's_sign": {"agree": 3, "disagree": 0}, "on_each_pair's_order": {"agree": 3, "disagree": 0}}, "HSE06 against r²SCAN": {"on_each_member's_sign": {"agree": 3, "disagree": 0}, "on_each_pair's_order": {"agree": 3, "disagree": 0}, "mean_difference": 0.0267, "mean_absolute_difference_as_percent_of_the_mean_size": 1.1, "mean_absolute_difference_in_changes_between_members_as_percent_of_their_mean_size": 7.6}, "PBEsol against r²SCAN": {"on_each_member's_sign": {"agree": 3, "disagree": 0}, "on_each_pair's_order": {"agree": 3, "disagree": 0}, "mean_difference": 0.177, "mean_absolute_difference_as_percent_of_the_mean_size": 3.6, "mean_absolute_difference_in_changes_between_members_as_percent_of_their_mean_size": 10.8}}}, {"quantity": "F 1s binding energy from the clean face's vacuum level, in eV", "methods_and_checks": ["Plane-wave PAW DFT in VASP 6.6.1, as the difference of total energies with and without a core hole, corrected on a surface for the hole's periodic images. Each functional takes the same structure, which r²SCAN+rVV10 in our DFT code relaxed, mostly from a learned potential's proposal. Each element's binding energies are tied to one measured line, so the functionals' agreement on their size shows little, and it's their changes between members that test them. The runs have a frozen core, and on our test molecules r²SCAN's 2p shifts of Al, Si, P and S were on average 6 to 7% larger than all-electron PySCF's, by up to 0.6 eV, and some metals' were off by as large a share or more. A small shift whose initial- and final-state parts nearly cancel can be off by a larger one. A member with unlike atoms of an element gives the sort that its note names. Unless the quantity names an element, that atom can be of another element from one member to the next, as the one that binds comes first. Outside metals each face has its own zero, its vacuum level, so a change of binding energy between faces includes that of their potentials, and spectra wouldn't show it as it stands. Members can differ in their site and coverage, and their own records have the known errors."], "members": [{"member": "bare bixbyite In₂O₃(111)", "note": "1s of F, bonded to 3 In of the surface; its sort is unchecked against measurements", "r²SCAN": 689.65, "HSE06": 689.53, "PBEsol": 689.59}, {"member": "fluorinated bixbyite In₂O₃(111), with 3.4 bridging F per nm²", "note": "1s of F, bonded to 3 In of the surface; its sort is unchecked against measurements", "r²SCAN": 690.24, "HSE06": 690.14, "PBEsol": 690.13}, {"member": "hydroxylated bixbyite In₂O₃(111), with 3.4 bridging OH per nm²", "note": "1s of F, bonded to 3 In of the surface; its sort is unchecked against measurements", "r²SCAN": 689.21, "HSE06": 689.1, "PBEsol": 689.1}], "agreement": {"margin": 0.1, "all methods": {"on_each_member's_sign": {"agree": 3, "disagree": 0}, "on_each_pair's_order": {"agree": 3, "disagree": 0}}, "HSE06 against r²SCAN": {"on_each_member's_sign": {"agree": 3, "disagree": 0}, "on_each_pair's_order": {"agree": 3, "disagree": 0}, "mean_difference": -0.11, "mean_absolute_difference_as_percent_of_the_mean_size": 0.0, "mean_absolute_difference_in_changes_between_members_as_percent_of_their_mean_size": 1.9}, "PBEsol against r²SCAN": {"on_each_member's_sign": {"agree": 3, "disagree": 0}, "on_each_pair's_order": {"agree": 3, "disagree": 0}, "mean_difference": -0.0933, "mean_absolute_difference_as_percent_of_the_mean_size": 0.0, "mean_absolute_difference_in_changes_between_members_as_percent_of_their_mean_size": 4.9}}}, {"quantity": "shift from free MoF6's F bonded to Mo, in eV", "methods_and_checks": ["Plane-wave PAW DFT in VASP 6.6.1, as the difference of total energies with and without a core hole, corrected on a surface for the hole's periodic images. Each functional takes the same structure, which r²SCAN+rVV10 in our DFT code relaxed, mostly from a learned potential's proposal. Each element's binding energies are tied to one measured line, so the functionals' agreement on their size shows little, and it's their changes between members that test them. The runs have a frozen core, and on our test molecules r²SCAN's 2p shifts of Al, Si, P and S were on average 6 to 7% larger than all-electron PySCF's, by up to 0.6 eV, and some metals' were off by as large a share or more. A small shift whose initial- and final-state parts nearly cancel can be off by a larger one. A member with unlike atoms of an element gives the sort that its note names. Unless the quantity names an element, that atom can be of another element from one member to the next, as the one that binds comes first. Outside metals each face has its own zero, its vacuum level, so a change of binding energy between faces includes that of their potentials, and spectra wouldn't show it as it stands. Members can differ in their site and coverage, and their own records have the known errors."], "members": [{"member": "bare bixbyite In₂O₃(111)", "note": "1s of F, bonded to 3 In of the surface; counted from free MoF6's F bonded to Mo; its sort is unchecked against measurements", "r²SCAN": -3.49, "HSE06": -3.68, "PBEsol": -3.51}, {"member": "fluorinated bixbyite In₂O₃(111), with 3.4 bridging F per nm²", "note": "1s of F, bonded to 3 In of the surface; counted from free MoF6's F bonded to Mo; its sort is unchecked against measurements", "r²SCAN": -2.9, "HSE06": -3.07, "PBEsol": -2.96}, {"member": "hydroxylated bixbyite In₂O₃(111), with 3.4 bridging OH per nm²", "note": "1s of F, bonded to 3 In of the surface; counted from free MoF6's F bonded to Mo; its sort is unchecked against measurements", "r²SCAN": -3.93, "HSE06": -4.11, "PBEsol": -4.0}], "agreement": {"margin": 0.1, "all methods": {"on_each_member's_sign": {"agree": 3, "disagree": 0}, "on_each_pair's_order": {"agree": 3, "disagree": 0}}, "HSE06 against r²SCAN": {"on_each_member's_sign": {"agree": 3, "disagree": 0}, "on_each_pair's_order": {"agree": 3, "disagree": 0}, "mean_difference": -0.18, "mean_absolute_difference_as_percent_of_the_mean_size": 5.2, "mean_absolute_difference_in_changes_between_members_as_percent_of_their_mean_size": 1.9}, "PBEsol against r²SCAN": {"on_each_member's_sign": {"agree": 3, "disagree": 0}, "on_each_pair's_order": {"agree": 3, "disagree": 0}, "mean_difference": -0.05, "mean_absolute_difference_as_percent_of_the_mean_size": 1.5, "mean_absolute_difference_in_changes_between_members_as_percent_of_their_mean_size": 4.9}}}, {"quantity": "shift from the substrate's own line, of a surface atom that the species has changed, in eV", "methods_and_checks": ["Plane-wave PAW DFT in VASP 6.6.1, as the difference of total energies with and without a core hole, corrected on a surface for the hole's periodic images. Each functional takes the same structure, which r²SCAN+rVV10 in our DFT code relaxed, mostly from a learned potential's proposal. Each element's binding energies are tied to one measured line, so the functionals' agreement on their size shows little, and it's their changes between members that test them. The runs have a frozen core, and on our test molecules r²SCAN's 2p shifts of Al, Si, P and S were on average 6 to 7% larger than all-electron PySCF's, by up to 0.6 eV, and some metals' were off by as large a share or more. A small shift whose initial- and final-state parts nearly cancel can be off by a larger one. A member with unlike atoms of an element gives the sort that its note names. Unless the quantity names an element, that atom can be of another element from one member to the next, as the one that binds comes first. Outside metals each face has its own zero, its vacuum level, so a change of binding energy between faces includes that of their potentials, and spectra wouldn't show it as it stands. Members can differ in their site and coverage, and their own records have the known errors."], "members": [{"member": "bare bixbyite In₂O₃(111)", "note": "3d5/2 of surface In bonded to 5 O, and to F of the species; its sort is unchecked against measurements", "r²SCAN": 0.2, "HSE06": 0.21, "PBEsol": 0.2}, {"member": "fluorinated bixbyite In₂O₃(111), with 3.4 bridging F per nm²", "note": "3d5/2 of surface In bonded to 4 O, and to 2 F of the species; its sort is unchecked against measurements", "r²SCAN": 0.42, "HSE06": 0.44, "PBEsol": 0.38}, {"member": "hydroxylated bixbyite In₂O₃(111), with 3.4 bridging OH per nm²", "note": "3d5/2 of surface In bonded to 4 O, and to 2 F of the species; its sort is unchecked against measurements", "r²SCAN": 0.69, "HSE06": 0.73, "PBEsol": 0.63}], "agreement": {"margin": 0.1, "all methods": {"on_each_member's_sign": {"agree": 3, "disagree": 0}, "on_each_pair's_order": {"agree": 3, "disagree": 0}}, "HSE06 against r²SCAN": {"on_each_member's_sign": {"agree": 3, "disagree": 0}, "on_each_pair's_order": {"agree": 3, "disagree": 0}, "mean_difference": 0.0233, "mean_absolute_difference_as_percent_of_the_mean_size": 5.3, "mean_absolute_difference_in_changes_between_members_as_percent_of_their_mean_size": 6.1}, "PBEsol against r²SCAN": {"on_each_member's_sign": {"agree": 3, "disagree": 0}, "on_each_pair's_order": {"agree": 3, "disagree": 0}, "mean_difference": -0.0333, "mean_absolute_difference_as_percent_of_the_mean_size": 7.6, "mean_absolute_difference_in_changes_between_members_as_percent_of_their_mean_size": 12.2}}}]}